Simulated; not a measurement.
{"formula": "Li4PtRuO6", "space_group": "C2", "property": "effective masses", "method": {"name": "r²SCAN without spin–orbit coupling or phonons, as the bare bands' conductivity masses, averaged over each edge's carriers at 300 K", "program": "The DFT code and BoltzTraP2 26.3.1"}, "notes": ["A carrier's mass is the harmonic mean over directions.", "The distance to the next band is the least at one k-point, among the states within 0.1 eV of the edge.", "Spin–orbit coupling on its heavy atoms can change the masses markedly.", "The moments are held in their order, which a real crystal may have lost at 300 K. Another order, even of nearly the same energy, can halve or double a heavy mass.", "Values are capped at 50 mₑ. A heavier mass is only rough, and the interpolation's noise can make it far too light.", "The remaining notes are on the crystal's structure and ground state.", "The magnetic orders were compared without spin–orbit coupling, which is strong on Ru, and can change which is lowest.", "r²SCAN can choose the wrong magnetic order, or give one to a crystal that really has none."], "caution": "Some of these results are doubtful; see the notes after them.", "values": {"electron_mass_mₑ": 7.6, "electron_masses_by_direction_mₑ": {"along a": 3.3, "along b": 12, "normal to the ab plane": "over 50"}, "electron_density_of_states_mass_mₑ": 6.3, "effective_density_of_conduction_states_at_300_K_per_cm3": 4e+20, "distance_to_the_next_conduction_band_of_its_spin_eV": 0.12, "hole_mass_mₑ": 8.9, "hole_masses_by_direction_mₑ": {"along a": 3.3, "along b": 36, "normal to the ab plane": "over 50"}, "hole_density_of_states_mass_mₑ": 8.7, "effective_density_of_valence_states_at_300_K_per_cm3": 6.4e+20, "distance_to_the_next_valence_band_of_its_spin_eV": 0.56}, "structure": {"cell": {"a": 5.178, "b": 8.81, "c": 5.112, "beta": 110.05}, "sites": [["Li", "2a", 0, 0, 0], ["Li", "2a", 0, 0.3188, 0], ["Li", "2a", 0, 0.6594, 0], ["Li", "2b", 0, 0.1573, 0.5], ["Pt", "2b", 0, 0.8242, 0.5], ["Ru", "2b", 0, 0.4924, 0.5], ["O", "4c", 0.2363, 0.6566, 0.7418], ["O", "4c", 0.2495, 0.4868, 0.2675], ["O", "4c", 0.2497, 0.8347, 0.2688]], "relaxed_in": "r²SCAN", "starting_structure": "a calculated one from the Open Quantum Materials Database"}, "ground_state": {"method": "r²SCAN", "program": "dft", "energy_above_hull_meV_per_atom": 42, "magnetic_order": "antiferromagnetic", "kind_of_order_is_decided_in_this_method": false}, "notes_on_the_results": {"notes": ["Electrons: 3.31 mₑ along a, 11.6 along b and 230 normal to the ab plane, with a harmonic mean of 7.64. Their density-of-states mass, with all bands and valleys, is 6.35 mₑ. At the edge's own wavevector, the next band of its spin lies 0.22 eV higher. Among the states within 0.1 eV of the edge, that vertical distance falls to about 0.12 eV.", "Holes: 3.28 mₑ along a, 36.3 along b and 150 normal to the ab plane, with a harmonic mean of 8.85. Their density-of-states mass, with all bands and valleys, is 8.66 mₑ. At the edge's own wavevector, the next band of its spin lies 0.65 eV lower. Among the states within 0.1 eV of the edge, that vertical distance falls to about 0.56 eV.", "The gap of these bands, 0.43 eV, is well under HSE06's, 1.92, but HSE06 can overstate the gaps of such compounds, so either may be the nearer.", "The real crystal may be a metal, without these band edges.", "The magnetic cell is twice as large as the crystal's primitive cell. That folds the bands, so the next band can be the same one, brought from another wavevector.", "The remaining notes are on the crystal's structure and ground state.", "The magnetic order is undecided, since the lowest states are too close to rank with confidence.", "The gap depends on the order: in r²SCAN and on the same k-points, another state, with a net moment of 2.0 μB per formula unit, has a gap that is 0.11 eV narrower.", "Without a U, the gap in r²SCAN of a compound with moments on an open d shell can be several times too narrow."], "on_the_method": {"known_error": "We have no test on magnets or on bands as narrow as its electrons' and holes', whose masses depend strongly on the functional, and whose real carriers often hop as small polarons."}}, "run_times": {"this_property": ["r²SCAN single point with band energies, 4 runs (24 atoms, 196 k-points, spin-polarised): from 66 s (bands at 78 k-points) to 3.9 min (bands at 320 k-points) on 16 vCPUs (Intel Xeon), summing to 10 min.", "BoltzTraP2, band interpolation and Boltzmann transport (24 atoms, 6 bands, 236 irreducible k-points): 6 s on 4 vCPUs (Intel Xeon).", "Together these used 2.7 vCPU-hours."]}}